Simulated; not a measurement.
{"material": "Si₀.₉₆₈₇₅Ge₀.₀₃₁₂₅/Si₀.₆₈₇₅Ge₀.₃₁₂₅ on Si(001)", "family": "junctions of silicon, germanium and tin", "design": {"substrate": "Si", "face": "001", "first": "Si0.96875Ge0.03125", "second": "Si0.6875Ge0.3125"}, "junction": "Si₀.₉₆₈₇₅Ge₀.₀₃₁₂₅/Si₀.₆₈₇₅Ge₀.₃₁₂₅ on Si(001)", "substrate": "Si", "face": "001", "method": "VASP. Each layer is strained to the substrate's lattice and relaxed in r²SCAN+rVV10. Its band edges are HSE06's, plus the shift that spin–orbit coupling gives the valence edge in r²SCAN. A superlattice of the two, relaxed in r²SCAN, lines them up. An alloy's conduction edge is the centre of its lowest unfolded valley. Its valence edge comes from the centre of its cell's three top levels, split again by the standard three-band formula, with its parents' calculated splitting under this strain and the cell's own strength of spin–orbit coupling.", "check_against_measurements": {"summary": "Against 19 measured junctions on (001), the barrier for holes missed by 0.10 eV on average, which passed narrowly. Most were measured by only one laboratory each, 17 have pure silicon as one side, and only three differ in tin, by up to 10%. The four barriers for electrons all join silicon to alloys with at most 35% germanium, so those in germanium-rich or tin alloys are unchecked, as are junctions of germanium with its tin alloys, the (110) face and the gaps.", "properties": {"barrier for holes": {"bar": "met", "least_change_taken_as_resolved": "0.2 eV"}, "barrier for electrons": {"bar": "missed, with only four measured junctions against the six needed, though those were 0.05 eV off on average", "least_change_taken_as_resolved": "0.2 eV"}}}, "limits": "The atoms are at rest and the interfaces abrupt. Each layer is taken as coherent and uniform, whether or not it could be grown so. This method's gaps are mostly too small, by up to about 0.3 eV in cubic III–V compounds, 0.5 in cubic II–VI ones and 0.9 in ZnO, so it can close a narrow gap that is really open. Against the centre of the top levels in cells of 256 atoms, in r²SCAN without spin–orbit coupling, an alloy's valence edge was mostly within 0.04 eV, but up to 0.12 too low in alloys of very unlike anions, whose highest, partly localised level lay up to 0.18 above it. The small cell also mixes the valleys, so the conduction edge can lie 0.3 eV above the cell's lowest level, and is then uncertain by about 0.1.", "definition": "A barrier is the step in energy that a carrier meets in passing from the first layer into the second, as the mean of the superlattice's two interfaces. For electrons it is the second layer's conduction edge less the first's, and for holes the first layer's valence edge less the second's.", "barriers_eV": {"HSE06": {"electrons": 0.092, "holes": -0.268}, "HSE06 with spin–orbit coupling": {"electrons": 0.092, "holes": -0.294}}, "alignment_as_calculated": "of type II, with electrons in the first layer and holes in the second, whose edges lie 0.80 eV apart, though its smaller barrier is near enough to zero for the method's error to change the type", "first_layer": {"material": "Si0.96875Ge0.03125", "cell": "one special quasirandom structure of 32 atoms", "unstrained_a_by_Vegards_law_A": 5.439, "mean_strain_in_plane_percent": -0.13, "strain_along_growth_axis_percent": 0.04, "mean_tensile_stress_in_plane_GPa": -0.2, "mean_bond_lengths_A": {"Si–Ge": 2.384, "Si–Si": 2.351}, "band_gap_eV": {"HSE06": 1.116, "HSE06 with spin–orbit coupling": 1.097}, "HSE06_valleys_above_conduction_edge_eV": {"Δ": [0.0, 0.0, 0.01], "X": [0.12, 0.12, 0.14], "L": [1.07, 1.07, 1.07, 1.07], "Γ": [2.16]}, "splitting_of_top_two_valence_bands_from_its_parents_under_this_strain_eV": 0.011, "small_cells_own_highest_level_above_the_valence_edge_eV": -0.001, "structure_before_relaxing": {"cell_A": [[7.682, 0.0, 0.0], [0.0, 7.682, 0.0], [0.0, 0.0, 10.891]], "symbols": ["Si", "Si", "Si", "Si", "Si", "Si", "Si", "Si", "Si", "Si", "Si", "Si", "Si", "Si", "Si", "Si", "Si", "Si", "Si", "Si", "Si", "Si", "Si", "Si", "Si", "Si", "Si", "Si", "Si", "Ge", "Si", "Si"], "positions_A": [[0.0, 0.0, 0.681], [1.92, 0.0, 2.042], [1.92, 1.92, 3.403], [0.0, 1.92, 4.765], [0.0, 0.0, 6.126], [1.92, 0.0, 7.488], [1.92, 1.92, 8.849], [0.0, 1.92, 10.21], [0.0, 3.841, 0.681], [1.92, 3.841, 2.042], [1.92, 5.762, 3.403], [0.0, 5.762, 4.765], [0.0, 3.841, 6.126], [1.92, 3.841, 7.488], [1.92, 5.762, 8.849], [0.0, 5.762, 10.21], [3.841, 0.0, 0.681], [5.762, 0.0, 2.042], [5.762, 1.92, 3.403], [3.841, 1.92, 4.765], [3.841, 0.0, 6.126], [5.762, 0.0, 7.488], [5.762, 1.92, 8.849], [3.841, 1.92, 10.21], [3.841, 3.841, 0.681], [5.762, 3.841, 2.042], [5.762, 5.762, 3.403], [3.841, 5.762, 4.765], [3.841, 3.841, 6.126], [5.762, 3.841, 7.488], [5.762, 5.762, 8.849], [3.841, 5.762, 10.21]]}, "structure_after_relaxing": {"cell_A": [[7.682, 0.0, 0.0], [0.0, 7.682, 0.0], [0.0, 0.0, 10.882]], "symbols": ["Si", "Si", "Si", "Si", "Si", "Si", "Si", "Si", "Si", "Si", "Si", "Si", "Si", "Si", "Si", "Si", "Si", "Si", "Si", "Si", "Si", "Si", "Si", "Si", "Si", "Si", "Si", "Si", "Si", "Ge", "Si", "Si"], "positions_A": [[0.003, 0.0, 0.685], [1.92, 0.0, 2.04], [1.92, 1.917, 3.396], [0.004, 1.917, 4.756], [0.001, -0.0, 6.122], [1.92, 0.0, 7.482], [1.92, 1.92, 8.841], [0.004, 1.917, 10.207], [-0.0, 3.841, 0.68], [1.92, 3.841, 2.04], [1.92, 5.765, 3.396], [0.004, 5.765, 4.756], [0.024, 3.841, 6.102], [1.92, 3.841, 7.481], [1.92, 5.762, 8.841], [0.004, 5.765, 10.207], [3.838, 0.0, 0.685], [5.762, 0.0, 2.041], [5.762, 1.921, 3.401], [3.837, 1.917, 4.756], [3.84, -0.0, 6.122], [5.762, -0.0, 7.483], [5.762, 1.897, 8.862], [3.837, 1.917, 10.207], [3.841, 3.841, 0.68], [5.762, 3.841, 2.04], [5.762, 5.761, 3.401], [3.837, 5.765, 4.756], [3.817, 3.841, 6.102], [5.762, 3.841, 7.482], [5.762, 5.785, 8.862], [3.837, 5.765, 10.207]]}}, "second_layer": {"material": "Si0.6875Ge0.3125", "cell": "one special quasirandom structure of 32 atoms", "unstrained_a_by_Vegards_law_A": 5.5, "mean_strain_in_plane_percent": -1.24, "strain_along_growth_axis_percent": 0.69, "mean_tensile_stress_in_plane_GPa": -2.0, "mean_bond_lengths_A": {"Ge–Ge": 2.417, "Si–Ge": 2.381, "Si–Si": 2.345}, "band_gap_eV": {"HSE06": 0.94, "HSE06 with spin–orbit coupling": 0.896}, "HSE06_valleys_above_conduction_edge_eV": {"Δ": [0.0, 0.0, 0.15], "X": [0.12, 0.11, 0.25], "L": [0.8, 0.81, 0.81, 0.8], "Γ": [2.15]}, "splitting_of_top_two_valence_bands_from_its_parents_under_this_strain_eV": 0.064, "small_cells_own_highest_level_above_the_valence_edge_eV": -0.001, "structure_before_relaxing": {"cell_A": [[7.682, 0.0, 0.0], [0.0, 7.682, 0.0], [0.0, 0.0, 11.129]], "symbols": ["Si", "Si", "Ge", "Si", "Ge", "Si", "Si", "Si", "Si", "Si", "Si", "Si", "Si", "Ge", "Si", "Si", "Ge", "Si", "Ge", "Si", "Si", "Si", "Si", "Si", "Si", "Ge", "Ge", "Ge", "Ge", "Ge", "Si", "Si"], "positions_A": [[0.0, 0.0, 0.696], [1.92, 0.0, 2.087], [1.92, 1.92, 3.478], [0.0, 1.92, 4.869], [0.0, 0.0, 6.26], [1.92, 0.0, 7.651], [1.92, 1.92, 9.043], [0.0, 1.92, 10.434], [0.0, 3.841, 0.696], [1.92, 3.841, 2.087], [1.92, 5.762, 3.478], [0.0, 5.762, 4.869], [0.0, 3.841, 6.26], [1.92, 3.841, 7.651], [1.92, 5.762, 9.043], [0.0, 5.762, 10.434], [3.841, 0.0, 0.696], [5.762, 0.0, 2.087], [5.762, 1.92, 3.478], [3.841, 1.92, 4.869], [3.841, 0.0, 6.26], [5.762, 0.0, 7.651], [5.762, 1.92, 9.043], [3.841, 1.92, 10.434], [3.841, 3.841, 0.696], [5.762, 3.841, 2.087], [5.762, 5.762, 3.478], [3.841, 5.762, 4.869], [3.841, 3.841, 6.26], [5.762, 3.841, 7.651], [5.762, 5.762, 9.043], [3.841, 5.762, 10.434]]}, "structure_after_relaxing": {"cell_A": [[7.682, 0.0, 0.0], [0.0, 7.682, 0.0], [0.0, 0.0, 11.075]], "symbols": ["Si", "Si", "Ge", "Si", "Ge", "Si", "Si", "Si", "Si", "Si", "Si", "Si", "Si", "Ge", "Si", "Si", "Ge", "Si", "Ge", "Si", "Si", "Si", "Si", "Si", "Si", "Ge", "Ge", "Ge", "Ge", "Ge", "Si", "Si"], "positions_A": [[0.004, 0.001, 0.683], [1.889, -0.02, 2.068], [1.917, 1.92, 3.451], [0.005, 1.936, 4.865], [0.007, -0.003, 6.252], [1.94, 0.004, 7.65], [1.914, 1.896, 9.023], [0.007, 1.907, 10.388], [0.027, 3.84, 0.651], [1.919, 3.86, 2.045], [1.892, 5.761, 3.428], [0.029, 5.745, 4.845], [0.005, 3.844, 6.205], [1.888, 3.838, 7.645], [1.917, 5.787, 9.018], [0.003, 5.776, 10.384], [3.837, -0.004, 0.689], [5.793, 0.004, 2.048], [5.765, 1.894, 3.474], [3.836, 1.886, 4.861], [3.834, 0.021, 6.273], [5.742, 0.0, 7.646], [5.768, 1.901, 9.028], [3.833, 1.936, 10.369], [3.811, 3.844, 0.655], [5.76, 3.836, 2.023], [5.791, 5.785, 3.45], [3.811, 5.799, 4.839], [3.839, 3.821, 6.224], [5.796, 3.842, 7.639], [5.765, 5.783, 9.023], [3.837, 5.745, 10.363]]}}, "superlattice_before_relaxing": {"cell_A": [[7.682, 0.0, 0.0], [0.0, 7.682, 0.0], [0.0, 0.0, 32.937]], "symbols": ["Si", "Si", "Si", "Si", "Si", "Si", "Si", "Si", "Si", "Si", "Si", "Si", "Si", "Si", "Si", "Si", "Si", "Si", "Si", "Si", "Si", "Si", "Si", "Si", "Si", "Si", "Si", "Si", "Si", "Ge", "Si", "Si", "Si", "Si", "Si", "Si", "Si", "Si", "Si", "Si", "Si", "Si", "Si", "Si", "Si", "Si", "Si", "Si", "Si", "Si", "Ge", "Si", "Ge", "Si", "Si", "Si", "Si", "Si", "Si", "Si", "Si", "Ge", "Si", "Si", "Ge", "Si", "Ge", "Si", "Si", "Si", "Si", "Si", "Si", "Ge", "Ge", "Ge", "Ge", "Ge", "Si", "Si", "Si", "Si", "Ge", "Si", "Si", "Si", "Si", "Si", "Ge", "Si", "Ge", "Si", "Si", "Ge", "Ge", "Ge"], "positions_A": [[0.003, 0.0, 0.685], [1.92, 0.0, 2.04], [1.92, 1.917, 3.396], [0.004, 1.917, 4.756], [0.001, 0.0, 6.122], [1.92, 0.0, 7.482], [1.92, 1.92, 8.841], [0.004, 1.917, 10.207], [7.682, 3.841, 0.68], [1.92, 3.841, 2.04], [1.92, 5.765, 3.396], [0.004, 5.765, 4.756], [0.024, 3.841, 6.102], [1.92, 3.841, 7.481], [1.92, 5.762, 8.841], [0.004, 5.765, 10.207], [3.838, 0.0, 0.685], [5.762, 0.0, 2.041], [5.762, 1.921, 3.401], [3.837, 1.917, 4.756], [3.84, 0.0, 6.122], [5.762, 7.682, 7.483], [5.762, 1.897, 8.862], [3.837, 1.917, 10.207], [3.841, 3.841, 0.68], [5.762, 3.841, 2.04], [5.762, 5.761, 3.401], [3.837, 5.765, 4.756], [3.817, 3.841, 6.102], [5.762, 3.841, 7.482], [5.762, 5.785, 8.862], [3.837, 5.765, 10.207], [0.003, 0.0, 11.568], [1.92, 0.0, 12.923], [1.92, 1.917, 14.278], [0.004, 1.917, 15.639], [7.682, 3.841, 11.562], [1.92, 3.841, 12.922], [1.92, 5.765, 14.278], [0.004, 5.765, 15.639], [3.838, 0.0, 11.568], [5.762, 0.0, 12.923], [5.762, 1.921, 14.283], [3.837, 1.917, 15.639], [3.841, 3.841, 11.562], [5.762, 3.841, 12.923], [5.762, 5.761, 14.283], [3.837, 5.765, 15.639], [0.004, 0.001, 17.007], [1.889, 7.662, 18.391], [1.917, 1.92, 19.775], [0.005, 1.936, 21.189], [0.007, 7.679, 22.575], [1.94, 0.004, 23.973], [1.914, 1.896, 25.347], [0.007, 1.907, 26.712], [0.027, 3.84, 16.975], [1.919, 3.86, 18.369], [1.892, 5.761, 19.752], [0.029, 5.745, 21.168], [0.005, 3.844, 22.528], [1.888, 3.838, 23.969], [1.917, 5.787, 25.342], [0.003, 5.776, 26.707], [3.837, 7.678, 17.013], [5.793, 0.004, 18.371], [5.765, 1.894, 19.797], [3.836, 1.886, 21.185], [3.834, 0.021, 22.597], [5.742, 0.0, 23.969], [5.768, 1.901, 25.352], [3.833, 1.936, 26.692], [3.811, 3.844, 16.979], [5.76, 3.836, 18.347], [5.791, 5.785, 19.773], [3.811, 5.799, 21.162], [3.839, 3.821, 22.548], [5.796, 3.842, 23.963], [5.765, 5.783, 25.347], [3.837, 5.745, 26.687], [0.004, 0.001, 28.082], [1.889, 7.662, 29.467], [1.917, 1.92, 30.85], [0.005, 1.936, 32.264], [0.027, 3.84, 28.05], [1.919, 3.86, 29.444], [1.892, 5.761, 30.827], [0.029, 5.745, 32.243], [3.837, 7.678, 28.088], [5.793, 0.004, 29.447], [5.765, 1.894, 30.873], [3.836, 1.886, 32.26], [3.811, 3.844, 28.054], [5.76, 3.836, 29.422], [5.791, 5.785, 30.849], [3.811, 5.799, 32.238]]}, "superlattice_after_relaxing": {"cell_A": [[7.682, 0.0, 0.0], [0.0, 7.682, 0.0], [0.0, 0.0, 32.937]], "symbols": ["Si", "Si", "Si", "Si", "Si", "Si", "Si", "Si", "Si", "Si", "Si", "Si", "Si", "Si", "Si", "Si", "Si", "Si", "Si", "Si", "Si", "Si", "Si", "Si", "Si", "Si", "Si", "Si", "Si", "Ge", "Si", "Si", "Si", "Si", "Si", "Si", "Si", "Si", "Si", "Si", "Si", "Si", "Si", "Si", "Si", "Si", "Si", "Si", "Si", "Si", "Ge", "Si", "Ge", "Si", "Si", "Si", "Si", "Si", "Si", "Si", "Si", "Ge", "Si", "Si", "Ge", "Si", "Ge", "Si", "Si", "Si", "Si", "Si", "Si", "Ge", "Ge", "Ge", "Ge", "Ge", "Si", "Si", "Si", "Si", "Ge", "Si", "Si", "Si", "Si", "Si", "Ge", "Si", "Ge", "Si", "Si", "Ge", "Ge", "Ge"], "positions_A": [[0.009, -0.003, 0.674], [1.915, 0.004, 2.045], [1.918, 1.917, 3.402], [0.002, 1.916, 4.758], [-0.0, -0.001, 6.122], [1.921, -0.0, 7.479], [1.921, 1.919, 8.838], [0.003, 1.915, 10.202], [7.687, 3.844, 0.683], [1.92, 3.837, 2.048], [1.921, 5.766, 3.396], [0.003, 5.766, 4.755], [0.023, 3.842, 6.1], [1.921, 3.841, 7.478], [1.921, 5.762, 8.838], [0.003, 5.766, 10.202], [3.833, 0.021, 0.696], [5.768, -0.001, 2.036], [5.765, 1.92, 3.397], [3.84, 1.916, 4.754], [3.841, -0.0, 6.12], [5.761, 7.681, 7.481], [5.761, 1.896, 8.858], [3.837, 1.916, 10.204], [3.837, 3.823, 0.692], [5.763, 3.843, 2.039], [5.762, 5.762, 3.399], [3.838, 5.765, 4.754], [3.818, 3.841, 6.099], [5.761, 3.841, 7.479], [5.761, 5.785, 8.859], [3.838, 5.765, 10.204], [0.002, -0.0, 11.564], [1.92, -0.001, 12.917], [1.918, 1.921, 14.264], [0.009, 1.921, 15.633], [7.681, 3.84, 11.552], [1.918, 3.841, 12.909], [1.916, 5.76, 14.267], [0.004, 5.76, 15.635], [3.838, -0.001, 11.565], [5.762, 0.001, 12.922], [5.763, 1.925, 14.28], [3.831, 1.939, 15.623], [3.842, 3.84, 11.556], [5.764, 3.839, 12.913], [5.765, 5.756, 14.274], [3.836, 5.742, 15.616], [0.005, 0.002, 16.994], [1.885, 7.663, 18.39], [1.916, 1.918, 19.778], [0.005, 1.935, 21.193], [0.007, 7.679, 22.581], [1.94, 0.004, 23.978], [1.914, 1.895, 25.351], [0.007, 1.904, 26.715], [0.029, 3.839, 16.988], [1.92, 3.86, 18.378], [1.891, 5.763, 19.755], [0.029, 5.747, 21.172], [0.005, 3.844, 22.531], [1.887, 3.838, 23.974], [1.917, 5.788, 25.346], [0.004, 5.778, 26.71], [3.836, 7.678, 17.013], [5.797, 0.005, 18.368], [5.766, 1.892, 19.801], [3.836, 1.884, 21.189], [3.834, 0.022, 22.602], [5.742, 0.001, 23.974], [5.768, 1.9, 25.356], [3.833, 1.936, 26.695], [3.81, 3.844, 16.987], [5.759, 3.835, 18.353], [5.793, 5.788, 19.775], [3.811, 5.802, 21.165], [3.838, 3.821, 22.551], [5.796, 3.842, 23.968], [5.765, 5.784, 25.351], [3.837, 5.746, 26.69], [0.005, 0.0, 28.09], [1.891, 7.663, 29.476], [1.916, 1.927, 30.854], [0.006, 1.925, 32.273], [0.028, 3.841, 28.046], [1.916, 3.86, 29.44], [1.89, 5.754, 30.829], [0.03, 5.756, 32.252], [3.837, 7.679, 28.093], [5.791, 0.005, 29.455], [5.766, 1.902, 30.876], [3.836, 1.92, 32.266], [3.811, 3.844, 28.055], [5.764, 3.836, 29.418], [5.794, 5.779, 30.851], [3.811, 5.765, 32.242]]}, "run_times": ["r²SCAN+rVV10 relaxation of a strained layer in VASP, 2 runs (32 atoms): 702 to 845 s each on 16 vCPUs (AMD EPYC, Intel Xeon).", "r²SCAN and HSE06 levels of a strained layer in VASP, 2 runs (32 atoms): 730 to 1,173 s each on 16 vCPUs (AMD EPYC).", "r²SCAN levels of a strained layer, without and with spin–orbit coupling, in VASP, 2 runs (32 atoms): 376 to 397 s each on 16 vCPUs (AMD EPYC, Intel Xeon).", "r²SCAN relaxation of the superlattice in VASP (96 atoms): 581 s on 60 vCPUs (AMD EPYC)."]}